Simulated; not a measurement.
{"formula": "NiRh2Pt", "space_group": "P4/mmm", "property": "plasma frequency and Fermi velocity", "method": {"name": "r²SCAN", "program": "The DFT code and BoltzTraP2 26.3.1", "known_error": "In our tests on 28 metals, its plasma frequencies missed the measured ones by 13% in the median and were mostly too high, most of all in the magnets Fe and FeSn, at 1.7 and 2.6 times the measured."}, "notes": ["BoltzTraP2 interpolated the bands from 2142 irreducible k-points. The sums over the Fermi surface are at 300 K, without spin–orbit coupling. The plasma frequency is Drude's, unscreened. All electrons are taken to have one mean free path λ, which isn't calculated. Correlations that make electrons heavier are left out.", "These are the figures of the magnetic order that is given, and can change much with that order.", "The remaining notes are on the crystal's structure and ground state.", "r²SCAN can give a metal moments that are too large, or that the real one lacks, and can choose the wrong order."], "structure": {"cell": {"a": 3.765, "c": 3.811}, "sites": [["Ni", "1a", 0, 0, 0], ["Rh", "2e", 0, 0.5, 0.5], ["Pt", "1c", 0.5, 0.5, 0]], "relaxed_in": "r²SCAN", "starting_structure": "a calculated one from the Alexandria database"}, "values": {"plasma_frequency_eV": 7.27, "rms_fermi_velocity_1e5_m_per_s": 5.2, "resistivity_times_mean_free_path_1e-16_ohm_m2": 5.25, "lowest_plasma_frequency_eV": 7.16, "highest_plasma_frequency_eV": 7.48, "resistivity_times_mean_free_path_along_best_axis_1e-16_ohm_m2": 5.12, "resistivity_times_mean_free_path_along_worst_axis_1e-16_ohm_m2": 5.31, "spin_polarisation_of_current_percent": -8}, "ground_state": {"method": "r²SCAN", "program": "dft", "energy_above_hull_meV_per_atom": 32, "magnetic_order": "ferromagnetic"}, "notes_on_the_results": {"notes": ["The plasma frequency is 7.16 eV in the ab plane and 7.48 along c, with a root mean square of 7.27.", "The resistivity times λ is 5.31 × 10⁻¹⁶ Ω m² in the ab plane and 5.12 along c, with a harmonic mean of 5.25.", "The mean plasma frequency is 4.93 eV for the majority spin and 5.35 eV for the minority spin, which add in squares. In these sums the two spins have 0.32 and 0.69 states per eV and atom, with root-mean-square velocities of 6.24 and 4.63 × 10⁵ m/s. With one relaxation time, the current's spin polarisation is 8%, in favour of the minority spin."]}, "run_times": {"this_property": ["r²SCAN single point with band energies, 9 runs (4 atoms, 3,920 k-points, spin-polarised): from 9 s (bands at 320 k-points) to 31 s (bands at 810 k-points) on 16 vCPUs, summing to 2.4 min.", "BoltzTraP2, band interpolation and Boltzmann transport, 4 runs (4 atoms, 15 bands): from 20 s (135 irreducible k-points) to 48 s (2,142 irreducible k-points) on 4 vCPUs (Intel Xeon), summing to 1.9 min.", "Together these used 46 vCPU-minutes."]}}